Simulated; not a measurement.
{"formula": "CrSi2", "space_group": "P6_222", "property": "infrared spectrum", "method": {"name": "r²SCAN, from the harmonic vibrations at Γ and the Born charges", "program": "dft", "known_error": "In our tests of r²SCAN on 200 measured infrared and Raman lines of 41 crystals, half of the frequencies were within 1.6% and nine in ten within 7%, soft ones worst, but no intensity was compared with a measurement."}, "notes": ["The lines are at their harmonic, transverse frequencies. Stability away from Γ wasn't calculated. Only some are described one by one, mostly the strongest. Intensities are areas, averaged over directions and for a mole of the formula as it's written. A relative one has the largest as 100, and is null where symmetry forbids the line. Brackets give the direction of the field that is absorbed. Only the main shares of the kinetic energy are given. A line with no motion named may still stretch bonds.", "The remaining notes are on the crystal's structure and ground state.", "A real form can lie above another if it is made at high pressure or temperature. DFT can also misrank two forms, as r²SCAN puts rutile above anatase, and hcp Co above bcc.", "r²SCAN puts the magnetic metals Cr, Fe and Co too low in energy beside many of their compounds, so one that has been made can seem unstable, most of all where that element is among its competing phases.", "In an intermetallic compound, boride, carbide or silicide of a transition metal, the gap in r²SCAN can be too wide as well as too narrow."], "caution": "The crystal's structure or ground state is in some doubt; see the notes after the results.", "values": {"infrared_active_lines": 6, "strongest_line_cm-1": 378, "its_intensity_km_per_mol": 2596, "total_intensity_km_per_mol": 6294, "highest_polar_longitudinal_frequency_cm-1": 512, "lines": [{"frequency_cm-1": 209, "symmetry": "B2", "relative_intensity": null, "raman_active": false, "kinetic_energy": "Si 84%, Cr 16%"}, {"frequency_cm-1": 246, "symmetry": "E1 (⊥ c)", "relative_intensity": 5, "raman_active": true, "kinetic_energy": "Si 78%, Cr 22%"}, {"frequency_cm-1": 273, "symmetry": "E1 (⊥ c)", "relative_intensity": 39, "raman_active": true, "kinetic_energy": "Si 75%, Cr 25%"}, {"frequency_cm-1": 318, "symmetry": "A2 (∥ c)", "relative_intensity": 48, "raman_active": false, "kinetic_energy": "Si 61%, Cr 39%"}, {"frequency_cm-1": 323, "symmetry": "E1 (⊥ c)", "relative_intensity": 19, "raman_active": true, "kinetic_energy": "Cr 60%, Si 40%", "motion": "stretches Cr–Si"}, {"frequency_cm-1": 378, "symmetry": "E1 (⊥ c)", "relative_intensity": 100, "raman_active": true, "kinetic_energy": "Si 56%, Cr 44%", "motion": "stretches Cr–Si"}, {"frequency_cm-1": 410, "symmetry": "A2 (∥ c)", "relative_intensity": 31, "raman_active": false, "kinetic_energy": "Si 87%", "motion": "stretches Cr–Si"}, {"frequency_cm-1": 492, "symmetry": "E2", "relative_intensity": null, "raman_active": true, "kinetic_energy": "Si 95%", "motion": "stretches Si–Si"}], "all_absorbing_lines_cm-1": [246, 273, 318, 323, 378, 410], "their_relative_intensities": [5, 39, 48, 19, 100, 31]}, "structure": {"cell": {"a": 4.365, "c": 6.314}, "sites": [["Cr", "3c", 0.5, 0, 0], ["Si", "6i", 0.1661, 0.3322, 0]], "relaxed_in": "r²SCAN", "starting_structure": "a measured one from the Crystallography Open Database"}, "measured": ["The measured highest Raman-active phonon that isn't an LO mode is 456 cm⁻¹, the highest Raman-active mode, at 295 K, by Raman spectroscopy, on a single crystal (Kusuno et al., arXiv:2602.17362, 2026).", "A measured frequency includes anharmonicity, which a harmonic one leaves out, and a mode that the measurement doesn't see can lie higher."], "ground_state": {"method": "r²SCAN", "program": "dft", "energy_above_hull_meV_per_atom": 21, "magnetic_order": "none"}, "notes_on_the_results": {"notes": ["By symmetry, the optical modes are A1 + 4E2, seen in Raman spectra alone; 2A2, seen in infrared spectra alone; 4E1, seen in both Raman and infrared spectra; and 3B1 + 2B2, seen in neither.", "The Born charges, as means over directions and each element's atoms, are −7.56 for Cr and 3.78 for Si.", "The remaining notes are on the crystal's structure and ground state.", "The crystal lies 21 meV per atom above another structure of this formula, one from the Materials Project in space group I4/mmm."]}, "run_times": {"this_property": ["r²SCAN DFPT Γ-point phonons, permittivity and Born charges with their ground state (9 atoms, 486 k-points, 600-point k-mesh for the field's response in a reduced basis): 4.7 min on 16 vCPUs (Intel Xeon)."]}}